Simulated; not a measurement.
{"formula": "C8H8Cl2O4S", "space_group": "P-1", "property": "electric field gradients and quadrupole couplings", "method": {"name": "r²SCAN+rVV10", "program": "dft", "known_error": "In our tests on 74 crystals, 83 quadrupole couplings of various elements lay typically 10% from the measured ones, and within 25% four times in five, though small ones can be far off."}, "notes": ["The gradients are for atoms at rest. Vzz is the tensor's principal value of largest size. A coupling is the size of eQVzz/h, for the isotope's tabulated quadrupole moment Q (Stone, IAEA, INDC(NDS)-0833, 2021). A site's number counts its element's sites in the structure's order.", "Our tests had no ²H. Where water or a CH₃, NH₃ or NH₄ group turns, a measured coupling is an average, and can be far smaller.", "The remaining notes are on the crystal's structure and ground state.", "In a crystal of molecules, the gap in r²SCAN+rVV10 was typically 35 to 45% narrower than by G₀W₀ in our tests."], "caution": "Some of these results are doubtful; see the notes after them.", "values": {"sites": {"C1": {"Vzz_1e21_V_per_m2": 4.05, "asymmetry": 0.73}, "C2": {"Vzz_1e21_V_per_m2": -1.32, "asymmetry": 0.05}, "C3": {"Vzz_1e21_V_per_m2": -1.83, "asymmetry": 0.95}, "C4": {"Vzz_1e21_V_per_m2": -3.11, "asymmetry": 0.68}, "C5": {"Vzz_1e21_V_per_m2": -1.25, "asymmetry": 0.47}, "C6": {"Vzz_1e21_V_per_m2": -3.63, "asymmetry": 0.76}, "C7": {"Vzz_1e21_V_per_m2": 4.73, "asymmetry": 0.21}, "C8": {"Vzz_1e21_V_per_m2": 4.33, "asymmetry": 0.06}, "H1": {"Vzz_1e21_V_per_m2": 2.57, "asymmetry": 0.02, "isotope": "2H", "quadrupole_coupling_size_MHz": 0.177, "highest_NQR_line_MHz": 0.134}, "H2": {"Vzz_1e21_V_per_m2": 2.78, "asymmetry": 0.02, "isotope": "2H", "quadrupole_coupling_size_MHz": 0.192, "highest_NQR_line_MHz": 0.145}, "H3": {"Vzz_1e21_V_per_m2": 2.44, "asymmetry": 0.13, "isotope": "2H", "quadrupole_coupling_size_MHz": 0.169, "highest_NQR_line_MHz": 0.132}, "H4": {"Vzz_1e21_V_per_m2": 2.56, "asymmetry": 0.06, "isotope": "2H", "quadrupole_coupling_size_MHz": 0.177, "highest_NQR_line_MHz": 0.135}, "H5": {"Vzz_1e21_V_per_m2": 2.73, "asymmetry": 0.02, "isotope": "2H", "quadrupole_coupling_size_MHz": 0.188, "highest_NQR_line_MHz": 0.142}, "H6": {"Vzz_1e21_V_per_m2": 2.67, "asymmetry": 0.09, "isotope": "2H", "quadrupole_coupling_size_MHz": 0.185, "highest_NQR_line_MHz": 0.143}, "H7": {"Vzz_1e21_V_per_m2": 2.76, "asymmetry": 0.08, "isotope": "2H", "quadrupole_coupling_size_MHz": 0.191, "highest_NQR_line_MHz": 0.147}, "H8": {"Vzz_1e21_V_per_m2": 2.63, "asymmetry": 0.11, "isotope": "2H", "quadrupole_coupling_size_MHz": 0.182, "highest_NQR_line_MHz": 0.142}, "O1": {"Vzz_1e21_V_per_m2": 12.5, "asymmetry": 0.25, "isotope": "17O", "quadrupole_coupling_size_MHz": 7.74, "highest_NQR_line_MHz": 2.29}, "O2": {"Vzz_1e21_V_per_m2": -13.3, "asymmetry": 0.3, "isotope": "17O", "quadrupole_coupling_size_MHz": 8.23, "highest_NQR_line_MHz": 2.43}, "O3": {"Vzz_1e21_V_per_m2": -18.2, "asymmetry": 0.94, "isotope": "17O", "quadrupole_coupling_size_MHz": 11.3, "highest_NQR_line_MHz": 3.02}, "O4": {"Vzz_1e21_V_per_m2": -16.0, "asymmetry": 0.53, "isotope": "17O", "quadrupole_coupling_size_MHz": 9.92, "highest_NQR_line_MHz": 2.84}, "S": {"Vzz_1e21_V_per_m2": -25.1, "asymmetry": 0.69, "isotope": "33S", "quadrupole_coupling_size_MHz": 42.2, "highest_NQR_line_MHz": 22.7}, "Cl1": {"Vzz_1e21_V_per_m2": 37.3, "asymmetry": 0.04, "Vzz_axis": "towards a neighbouring C", "isotope": "35Cl", "quadrupole_coupling_size_MHz": 73.8, "highest_NQR_line_MHz": 36.9}, "Cl2": {"Vzz_1e21_V_per_m2": 37.2, "asymmetry": 0.07, "Vzz_axis": "towards a neighbouring C", "isotope": "35Cl", "quadrupole_coupling_size_MHz": 73.5, "highest_NQR_line_MHz": 36.8}}}, "structure": {"cell": {"a": 7.386, "b": 7.548, "c": 9.466, "alpha": 84.02, "beta": 85.15, "gamma": 73.16}, "sites": [["C", "2i", 0.0345, 0.3018, 0.1442], ["C", "2i", 0.0411, 0.1411, 0.2548], ["C", "2i", 0.1053, 0.7931, 0.2268], ["C", "2i", 0.1541, 0.8972, 0.7271], ["C", "2i", 0.1882, 0.9616, 0.2184], ["C", "2i", 0.2778, 0.6716, 0.3077], ["C", "2i", 0.3165, 0.8554, 0.3369], ["C", "2i", 0.4123, 0.8976, 0.8558], ["H", "2i", 0.0679, 0.1838, 0.3565], ["H", "2i", 0.0825, 0.745, 0.1275], ["H", "2i", 0.0991, 0.4441, 0.8997], ["H", "2i", 0.2512, 0.8138, 0.6494], ["H", "2i", 0.2678, 0.9785, 0.1179], ["H", "2i", 0.3941, 0.0472, 0.8517], ["H", "2i", 0.4812, 0.8271, 0.9515], ["H", "2i", 0.4992, 0.842, 0.7621], ["O", "2i", 0.0833, 0.5425, 0.8175], ["O", "2i", 0.1288, 0.286, 0.0305], ["O", "2i", 0.2318, 0.8637, 0.8609], ["O", "2i", 0.3958, 0.8979, 0.4265], ["S", "2i", 0.1056, 0.1412, 0.6559], ["Cl", "2i", 0.2485, 0.5122, 0.4502], ["Cl", "2i", 0.4629, 0.5621, 0.1828]], "relaxed_in": "r²SCAN+rVV10", "starting_structure": "a measured one from the Crystallography Open Database"}, "ground_state": {"method": "r²SCAN+rVV10", "program": "dft", "energy_above_hull_meV_per_atom": 295, "magnetic_order": "none"}, "notes_on_the_results": {"notes": ["By Löwdin's projections, Cl1's p orbital along the axis of Vzz holds 1.24 electrons, and the two across it 1.94 each on average; Cl2's p orbital along the axis of Vzz holds 1.25 electrons, and the two across it 1.94 each on average. These counts move charge from anions to cations, so they compare only between sites with like neighbours, and to about 0.03 electron. In our tests such counts followed large changes of a gradient, but not always those of about 10%.", "Where the asymmetry is near 1, Vzz's sign and axis say little.", "The remaining notes are on the crystal's structure and ground state.", "Its volume ends 9% smaller than in the measured structure from which it began. The calculation leaves out thermal and zero-point expansion."]}, "run_times": {"this_property": ["r²SCAN+rVV10 single point with electric field gradients (46 atoms, 80 k-points): 27 s on 16 vCPUs (Intel Xeon).", "r²SCAN+rVV10 single point (46 atoms, 80 k-points): 44 s on 16 vCPUs (Intel Xeon).", "Together these used 19 vCPU-minutes."]}}